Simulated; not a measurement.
{"formula": "Cs2Y2SeS3", "space_group": "P3m1", "property": "electric field gradients and quadrupole couplings", "method": {"name": "r²SCAN+rVV10", "program": "dft", "known_error": "In our tests on 74 crystals, 83 quadrupole couplings of various elements lay typically 10% from the measured ones, and within 25% four times in five, though small ones can be far off."}, "notes": ["The gradients are for atoms at rest. Vzz is the tensor's principal value of largest size. A coupling is the size of eQVzz/h, for the isotope's tabulated quadrupole moment Q (Stone, IAEA, INDC(NDS)-0833, 2021). A site's number counts its element's sites in the structure's order.", "The remaining notes are on the crystal's structure and ground state.", "The gap in r²SCAN+rVV10 is typically 20 to 30% too narrow, by our tests."], "structure": {"cell": {"a": 4.097, "c": 16.164}, "sites": [["Cs", "1a", 0, 0, 0], ["Cs", "1b", "1/3", "2/3", 0.4927], ["Y", "1c", "2/3", "1/3", 0.2462], ["Y", "1c", "2/3", "1/3", 0.7538], ["Se", "1a", 0, 0, 0.6541], ["S", "1a", 0, 0, 0.336], ["S", "1b", "1/3", "2/3", 0.156], ["S", "1b", "1/3", "2/3", 0.8432]], "relaxed_in": "r²SCAN+rVV10", "starting_structure": "a calculated one from the Open Quantum Materials Database"}, "values": {"sites": {"Cs1": {"Vzz_1e21_V_per_m2": -17.5, "asymmetry": 0.0, "isotope": "133Cs", "quadrupole_coupling_size_MHz": 1.45, "highest_NQR_line_MHz": 0.31}, "Cs2": {"Vzz_1e21_V_per_m2": -17.5, "asymmetry": 0.0, "isotope": "133Cs", "quadrupole_coupling_size_MHz": 1.45, "highest_NQR_line_MHz": 0.312}, "Y1": {"Vzz_1e21_V_per_m2": 2.78, "asymmetry": 0.0}, "Y2": {"Vzz_1e21_V_per_m2": 1.59, "asymmetry": 0.0}, "Se": {"Vzz_1e21_V_per_m2": 0.93, "asymmetry": 0.0}, "S1": {"Vzz_1e21_V_per_m2": -0.44, "asymmetry": 0.0, "Vzz_axis": "along c", "isotope": "33S", "quadrupole_coupling_size_MHz": 0.743, "highest_NQR_line_MHz": 0.372}, "S2": {"Vzz_1e21_V_per_m2": -0.45, "asymmetry": 0.0, "Vzz_axis": "along c", "isotope": "33S", "quadrupole_coupling_size_MHz": 0.762, "highest_NQR_line_MHz": 0.381}, "S3": {"Vzz_1e21_V_per_m2": -0.33, "asymmetry": 0.0, "Vzz_axis": "along c", "isotope": "33S", "quadrupole_coupling_size_MHz": 0.558, "highest_NQR_line_MHz": 0.279}}}, "ground_state": {"method": "r²SCAN+rVV10", "program": "dft", "energy_above_hull_meV_per_atom": 3, "magnetic_order": "none"}, "notes_on_the_results": {"notes": ["By Löwdin's projections, S1's p orbital along the axis of Vzz holds 1.60 electrons, and the two across it 1.61 each on average; S2's p orbital along the axis of Vzz holds 1.60 electrons, and the two across it 1.61 each on average; S3's p orbital along the axis of Vzz holds 1.60 electrons, and the two across it 1.61 each on average. These counts move charge from anions to cations, so they compare only between sites with like neighbours, and to about 0.03 electron. In our tests an imbalance of under 0.2 electron followed the gradient poorly."]}, "run_times": {"this_property": ["r²SCAN+rVV10 single point with electric field gradients (8 atoms, 225 k-points): 29 s on 4 vCPUs (Intel Xeon).", "r²SCAN+rVV10 single point (8 atoms, 225 k-points): 41 s on 4 vCPUs (Intel Xeon).", "Together these used 4.7 vCPU-minutes."]}}